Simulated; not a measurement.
{"material": "amorphous SiO₂/largely crystalline HfO₂ with an oxide layer of W, at 10.9×10¹⁴ cations/cm²", "family": "thinner and thicker dipole layers between amorphous silica and largely crystalline hafnia", "design": {"dopant": "W", "codopant": null, "share": 50, "cations": 12}, "added_cations_1e14_per_cm2": {"W": 10.88}, "method": "Learned potentials made this structure. NEP89 quenched the two films, and PET-MAD relaxed them, and then, with every mass set to 25 u, melted the middle of the stack at 5000 K, held it at 3200 K for 4.5 ps, cooled it to 1400 K in 9 ps and then to 100 K, and relaxed it. r²SCAN at 500 eV (PAW, Γ point, dipole correction) then relaxed it for up to 12 steps, towards 0.12 eV/Å. Atoms tagged 0 stayed where the potentials put them, and those tagged 2 moved as one body. The undoped stacks' and crystalline oxides' values were calculated beforehand in the DFT code, with the same PAW files. A threshold shift is the vacuum step of a blank, which is the same stack with a layer of HfO₂, less this stack's. Each film's order is measured by the strongest Bragg peak of its outermost 12 cations, which is 1 in a perfect crystal. With only that many atoms, even a glass has a sizeable peak by chance. They are mostly atoms that are held during the melt, so either film can be less ordered nearer the layer. A cell counts only if a chain of bonds to oxygen joins the silica to the hafnia. By our own rule, a bond is within 1.25 times the sum of two covalent radii, or 3.1 Å for Ag, Cd, Hg, Tl, Pb, Bi and Po. This test wasn't applied to the blank's cells, or to those of the check against measurements. The blank's layer has as many cations as this one. What HSE06 adds to the blank is taken from a blank with eight.", "check_against_measurements": "At this dose the method failed its check. With La, Al and Y, mean shifts from the blank were 0.37 V off, where predicting no shift gives 0.29, though the three came out in the measured order. From the stack with no layer, which wasn't the check's zero, they were 0.20 V off. The measured values were interpolated or scaled from other doses, and the other elements and quantities are unchecked at this one. No measured shift was compared for W.", "limits": "There is no silicon channel, gate metal or fixed charge, and the layer was put at the interface by hand. The potentials have no explicit long-range electrostatics. PET-MAD's energies favour large dipoles more than r²SCAN's do, so it probably exaggerates differences between layers. The slab's free faces can set its gap. The melt's height is fixed by an assumed volume for each oxide, which the added thickness mostly repeats.", "zero_of_the_shifts": "The blank only adds HfO₂ to HfO₂, which should shift nothing, yet its vacuum step lies 0.41 ± 0.05 V from that of the stack with no layer, for an unknown cause. So the zero of these shifts is unsure by about that much, and those from the blank were mostly more negative than the measured ones. This layer's mean shift is negative from the blank and positive from the stack with no layer, so the calculation doesn't show which way it moves a threshold.", "threshold_shift_of_all_cells_V": {"mean": -0.392, "standard_error": 0.086, "cells": 108, "mean_from_the_stack_with_no_layer": 0.01}, "r2SCAN": {"vacuum_step_hafnia_less_silica_eV": -1.966, "slab_gap_eV": 2.375, "highest_filled_state_shares": {"Si": 0.0, "O": 0.97, "Hf": 0.0, "W": 0.03}, "lowest_empty_state_shares": {"Si": 0.0, "O": 0.41, "Hf": 0.03, "W": 0.56}, "threshold_shift_V": 0.037, "largest_force_left_eV_per_angstrom": 0.294, "dopants": {"W": {"effective_coordination_number": 4.5, "oxygen_bond_angstrom": 1.826, "share_of_its_oxygens_on_Si": 0.15, "share_of_its_oxygens_on_Hf": 0.5}}, "strongest_Bragg_peak_of_the_outermost": {"Hf": 1.0, "Si": 0.43}, "fewest_bonds_to_cut_to_part_the_films": 4, "Si_O_Si_bridges": 44, "oxygens_on_one_Si": 8, "O_O_bonds": 0}, "structure_from_the_learned_potentials": {"cell_angstrom": [10.5, 10.5, 33.0], "elements": "Si Si O O Si O O Si O Si Si Si O O O O Si Si O O O O Si O O O O O Si O Si O O O O O Si O Si O Si O O O O O O O O O Si O Si Si Si Si O Si O O O O O Si Si O O O O O O Si O Hf O Hf O O O O O O O O O Hf O Hf Hf O O O O O O Hf Hf O Hf Hf O O O O O O Hf Hf O Hf Hf Hf O O Hf O Hf O O Hf O Hf O O Hf Hf O Hf O O O O O O Hf O O O O Hf O Hf O O O W O O O W W O O O O W O O O O O O O O O O O W O W W O W W O O W O O O O O O W O O O W O O O O", "tags": "011000010001101000101101010110100101011010111000000101110001111011010101222121111121211212211212111121122221112122212222222212112221112211221111111111111111111111111111111111111111111111111111", "positions_angstrom": [[4.136, 7.156, 6.356], [6.902, 10.16, 11.46], [7.617, 3.006, 11.19], [8.192, 3.64, 8.674], [0.783, 10.255, 6.008], [3.46, 0.611, 9.04], [5.888, 6.121, 8.575], [3.654, 6.574, 11.574], [10.328, 5.417, 7.953], [1.398, 2.364, 6.502], [1.23, 7.497, 5.927], [9.395, 2.467, 15.027], [8.127, 9.601, 10.574], [1.045, 3.868, 6.078], [2.022, 3.675, 9.397], [9.166, 0.664, 8.873], [3.33, 0.616, 7.433], [4.938, 7.411, 8.972], [8.709, 2.827, 13.599], [4.761, 0.127, 6.894], [6.109, 2.814, 13.419], [8.157, 1.758, 15.942], [5.347, 4.935, 7.553], [3.024, 0.024, 11.446], [4.253, 4.158, 8.462], [6.391, 6.426, 11.358], [7.31, 9.97, 7.109], [1.082, 6.355, 10.01], [9.492, 9.559, 9.681], [4.71, 5.647, 6.237], [8.602, 3.848, 10.203], [0.608, 2.029, 7.883], [0.932, 1.259, 5.373], [1.251, 1.558, 10.557], [3.703, 7.352, 7.915], [3.651, 5.052, 10.995], [5.804, 9.42, 7.177], [4.112, 2.5, 10.644], [9.161, 6.136, 12.111], [8.168, 1.87, 6.728], [0.816, 2.608, 9.44], [9.794, 10.191, 6.604], [7.462, 0.754, 12.514], [5.59, 0.302, 10.737], [2.228, 7.116, 12.121], [0.265, 6.257, 5.484], [1.03, 7.616, 7.557], [5.348, 8.243, 6.109], [2.071, 10.156, 7.026], [5.714, 8.797, 8.681], [7.937, 3.423, 7.101], [10.1, 3.319, 10.192], [8.584, 0.428, 7.351], [1.385, 0.154, 11.301], [3.544, 3.843, 9.893], [0.821, 6.639, 11.588], [6.418, 3.913, 6.924], [10.377, 4.962, 6.391], [2.784, 7.264, 5.499], [4.236, 7.525, 10.409], [0.475, 9.692, 10.344], [8.593, 5.362, 10.793], [0.116, 5.395, 12.422], [0.256, 6.779, 8.722], [4.075, 0.865, 10.506], [6.119, 3.022, 20.616], [2.973, 2.084, 6.803], [9.605, 8.02, 9.033], [0.846, 8.879, 5.157], [9.95, 7.535, 11.692], [8.918, 4.305, 6.146], [7.498, 2.349, 12.653], [3.498, 0.339, 27.779], [10.118, 7.337, 26.315], [5.984, 2.088, 26.015], [5.6, 5.583, 23.438], [5.981, 5.586, 26.023], [10.079, 7.344, 24.251], [2.226, 0.797, 23.44], [7.324, 4.724, 23.475], [0.319, 5.276, 22.557], [1.156, 6.614, 20.511], [0.732, 9.085, 26.023], [6.757, 0.84, 19.426], [0.73, 5.588, 26.029], [10.184, 4.422, 17.602], [2.507, 4.375, 20.248], [2.205, 2.088, 27.407], [0.788, 2.316, 23.355], [8.746, 3.836, 27.784], [8.707, 2.092, 25.82], [3.886, 2.404, 21.621], [9.944, 0.617, 24.078], [3.46, 2.094, 25.823], [4.942, 7.357, 24.232], [10.117, 3.837, 26.312], [8.036, 1.829, 23.862], [5.964, 10.239, 21.655], [6.695, 5.089, 17.874], [3.961, 2.141, 23.613], [5.982, 9.086, 26.02], [7.515, 10.41, 23.893], [9.711, 3.529, 24.088], [3.458, 9.085, 25.827], [3.496, 3.837, 27.782], [8.704, 5.586, 25.827], [2.204, 5.586, 27.412], [9.216, 9.074, 23.587], [3.878, 8.847, 22.326], [6.009, 8.995, 23.464], [2.203, 9.086, 27.411], [2.652, 9.421, 23.694], [8.746, 0.34, 27.774], [8.745, 7.337, 27.785], [7.452, 9.085, 27.408], [7.609, 7.835, 23.819], [10.12, 0.337, 26.307], [6.305, 3.836, 27.833], [3.455, 5.586, 25.825], [7.454, 2.088, 27.404], [3.495, 7.336, 27.78], [4.87, 0.338, 26.309], [6.307, 0.339, 27.833], [1.055, 3.835, 27.839], [9.081, 5.648, 23.632], [7.452, 5.586, 27.41], [4.696, 5.073, 21.7], [0.328, 8.536, 20.645], [1.057, 0.338, 27.833], [1.055, 7.339, 27.843], [6.304, 7.338, 27.836], [8.623, 6.379, 21.806], [4.626, 0.134, 24.195], [0.685, 2.937, 21.483], [4.867, 3.837, 26.308], [8.706, 9.083, 25.825], [4.837, 3.914, 24.224], [0.142, 10.136, 16.723], [0.732, 2.089, 26.02], [4.867, 7.335, 26.309], [8.377, 1.589, 21.77], [4.864, 8.517, 20.563], [5.53, 1.328, 17.184], [9.975, 4.558, 19.738], [3.695, 4.085, 14.389], [0.335, 0.663, 18.139], [7.171, 5.885, 19.694], [1.406, 8.423, 18.66], [3.944, 2.25, 19.07], [6.687, 1.394, 21.194], [2.369, 6.97, 18.386], [6.638, 8.532, 19.604], [1.305, 5.537, 17.872], [0.999, 8.938, 22.582], [0.75, 0.011, 12.759], [0.778, 4.748, 20.919], [0.558, 10.448, 19.79], [6.131, 6.959, 17.257], [5.758, 3.956, 16.349], [4.517, 9.53, 17.081], [0.371, 2.465, 18.044], [5.977, 8.31, 14.815], [8.118, 6.523, 13.265], [9.921, 3.774, 15.759], [0.078, 1.411, 14.907], [3.198, 7.208, 16.919], [4.942, 4.612, 18.954], [7.377, 1.374, 17.591], [7.488, 3.062, 18.137], [0.424, 10.036, 14.563], [5.956, 8.606, 16.536], [2.33, 0.718, 17.6], [4.293, 3.829, 20.449], [7.838, 7.348, 20.457], [8.965, 0.751, 18.332], [1.883, 9.226, 14.958], [5.382, 4.056, 14.606], [3.994, 10.138, 19.61], [6.444, 8.887, 12.362], [9.304, 7.687, 19.468], [2.311, 3.332, 23.763], [3.756, 7.145, 19.613], [6.193, 2.006, 23.008], [6.334, 7.134, 12.9], [9.004, 8.951, 21.581], [7.22, 9.801, 16.911], [6.135, 7.504, 21.834], [3.999, 0.717, 18.195], [8.553, 5.432, 17.408], [6.1, 5.627, 14.256], [4.479, 6.85, 12.942], [9.615, 8.936, 14.454]]}, "structure_after_r2SCAN": {"cell_angstrom": [10.5, 10.5, 33.0], "elements": "Si Si O O Si O O Si O Si Si Si O O O O Si Si O O O O Si O O O O O Si O Si O O O O O Si O Si O Si O O O O O O O O O Si O Si Si Si Si O Si O O O O O Si Si O O O O O O Si O Hf O Hf O O O O O O O O O Hf O Hf Hf O O O O O O Hf Hf O Hf Hf O O O O O O Hf Hf O Hf Hf Hf O O Hf O Hf O O Hf O Hf O O Hf Hf O Hf O O O O O O Hf O O O O Hf O Hf O O O W O O O W W O O O O W O O O O O O O O O O O W O W W O W W O O W O O O O O O W O O O W O O O O", "tags": "011000010001101000101101010110100101011010111000000101110001111011010101222121111121211212211212111121122221112122212222222212112221112211221111111111111111111111111111111111111111111111111111", "positions_angstrom": [[4.136, 7.156, 6.356], [6.95, 10.078, 11.449], [7.751, 2.979, 11.261], [8.192, 3.64, 8.674], [0.783, 10.255, 6.008], [3.46, 0.611, 9.04], [5.888, 6.121, 8.575], [3.672, 6.542, 11.576], [10.328, 5.417, 7.953], [1.398, 2.364, 6.502], [1.23, 7.497, 5.927], [9.563, 2.063, 15.057], [8.108, 9.488, 10.503], [1.045, 3.868, 6.078], [2.072, 3.582, 9.44], [9.166, 0.664, 8.873], [3.33, 0.616, 7.433], [4.938, 7.411, 8.972], [8.845, 2.621, 13.704], [4.761, 0.127, 6.894], [6.242, 2.561, 13.422], [8.34, 1.34, 15.966], [5.347, 4.935, 7.553], [3.077, -0.01, 11.394], [4.253, 4.158, 8.462], [6.463, 6.508, 11.305], [7.31, 9.97, 7.109], [1.104, 6.36, 10.002], [9.495, 9.522, 9.641], [4.71, 5.647, 6.237], [8.644, 3.838, 10.197], [0.608, 2.029, 7.883], [0.932, 1.259, 5.373], [1.182, 1.494, 10.618], [3.703, 7.352, 7.915], [3.688, 5.016, 11.013], [5.804, 9.42, 7.177], [4.197, 2.472, 10.636], [9.191, 6.116, 12.106], [8.168, 1.87, 6.728], [0.837, 2.554, 9.462], [9.794, 10.191, 6.604], [7.672, 0.635, 12.436], [5.646, 0.268, 10.753], [2.252, 7.091, 12.124], [0.265, 6.257, 5.484], [1.03, 7.616, 7.557], [5.348, 8.243, 6.109], [2.071, 10.156, 7.026], [5.714, 8.797, 8.681], [7.937, 3.423, 7.101], [10.15, 3.347, 10.166], [8.584, 0.428, 7.351], [1.438, 0.044, 11.251], [3.588, 3.808, 9.902], [0.841, 6.625, 11.584], [6.418, 3.913, 6.924], [10.377, 4.962, 6.391], [2.784, 7.264, 5.499], [4.243, 7.501, 10.414], [0.499, 9.642, 10.258], [8.602, 5.348, 10.792], [0.141, 5.372, 12.404], [0.256, 6.779, 8.722], [4.137, 0.839, 10.489], [6.637, 2.543, 20.718], [2.973, 2.084, 6.803], [9.585, 7.984, 9.002], [0.846, 8.879, 5.157], [9.966, 7.516, 11.681], [8.918, 4.305, 6.146], [7.672, 2.214, 12.67], [3.975, -0.23, 27.901], [10.595, 6.768, 26.437], [6.461, 1.519, 26.137], [6.078, 5.002, 23.62], [6.458, 5.018, 26.144], [10.573, 6.78, 24.368], [2.726, 0.237, 23.492], [7.807, 4.158, 23.629], [0.794, 4.73, 22.655], [1.627, 6.101, 20.596], [1.21, 8.517, 26.145], [7.194, 0.354, 19.506], [1.207, 5.019, 26.15], [10.677, 3.934, 17.685], [3.034, 3.913, 20.417], [2.682, 1.519, 27.529], [1.276, 1.749, 23.418], [9.223, 3.267, 27.906], [9.184, 1.524, 25.942], [4.43, 1.915, 21.746], [10.44, 0.058, 24.189], [3.937, 1.526, 25.945], [5.432, 6.803, 24.353], [10.594, 3.268, 26.434], [8.544, 1.282, 23.977], [6.455, 9.744, 21.758], [7.194, 4.635, 17.954], [4.433, 1.575, 23.719], [6.46, 8.518, 26.142], [8.015, 9.857, 23.997], [10.198, 2.944, 24.183], [3.935, 8.516, 25.948], [3.973, 3.268, 27.904], [9.181, 5.017, 25.949], [2.681, 5.017, 27.534], [9.709, 8.517, 23.711], [4.382, 8.293, 22.442], [6.512, 8.44, 23.577], [2.68, 8.517, 27.532], [3.143, 8.859, 23.785], [9.223, -0.229, 27.896], [9.222, 6.768, 27.907], [7.93, 8.517, 27.53], [8.105, 7.259, 23.95], [10.598, -0.231, 26.429], [6.782, 3.267, 27.955], [3.932, 5.017, 25.947], [7.932, 1.519, 27.526], [3.972, 6.767, 27.902], [5.348, -0.231, 26.431], [6.784, -0.23, 27.955], [1.532, 3.267, 27.961], [9.556, 5.107, 23.722], [7.93, 5.017, 27.532], [5.246, 4.585, 21.831], [0.787, 8.012, 20.725], [1.535, -0.231, 27.955], [1.532, 6.77, 27.965], [6.782, 6.769, 27.958], [9.074, 5.827, 21.909], [5.109, -0.428, 24.313], [1.193, 2.414, 21.555], [5.344, 3.268, 26.43], [9.184, 8.514, 25.947], [5.31, 3.336, 24.353], [0.707, 9.746, 16.704], [1.21, 1.52, 26.142], [5.344, 6.766, 26.431], [8.87, 1.048, 21.868], [5.359, 8.06, 20.65], [5.875, 0.866, 17.288], [10.471, 4.03, 19.819], [3.911, 3.679, 14.743], [0.749, 0.182, 18.198], [7.62, 5.393, 19.801], [1.887, 7.894, 18.725], [4.373, 1.816, 19.219], [7.17, 0.897, 21.307], [2.878, 6.455, 18.482], [7.112, 8.026, 19.674], [1.82, 5.016, 17.955], [1.49, 8.397, 22.673], [0.916, -0.32, 12.713], [1.264, 4.232, 21.012], [0.929, 9.912, 19.837], [6.643, 6.506, 17.302], [6.317, 3.712, 16.29], [4.938, 9.016, 17.406], [0.85, 1.977, 18.156], [6.198, 7.988, 14.918], [8.15, 6.474, 13.276], [10.242, 3.237, 15.886], [0.124, 0.916, 14.816], [3.725, 6.706, 17.021], [5.438, 4.13, 19.06], [7.725, 0.909, 17.66], [7.863, 2.588, 18.218], [0.975, 9.699, 14.551], [6.326, 8.156, 16.656], [2.774, 0.248, 17.772], [4.819, 3.357, 20.568], [8.292, 6.844, 20.579], [9.388, 0.296, 18.273], [2.647, 9.426, 14.835], [5.609, 3.803, 14.648], [4.401, 9.722, 19.859], [6.474, 8.872, 12.445], [9.767, 7.18, 19.583], [2.78, 2.759, 23.882], [4.249, 6.678, 19.723], [6.705, 1.472, 23.117], [6.364, 7.079, 12.895], [9.485, 8.402, 21.715], [7.609, 9.335, 16.976], [6.658, 7.072, 21.927], [4.416, 0.252, 18.4], [9.06, 4.97, 17.571], [6.111, 5.375, 14.04], [4.515, 6.812, 12.938], [10.625, 8.211, 14.54]]}, "notes_on_the_results": {"note": "This is one small cell. Its step scatters from cell to cell by 0.6 to 1.2 V, depending on the layer, so only the mean of many is a prediction. A state's shares are as the DFT code divides it among the atoms, and another division would give other shares. In 25 of the 108 cells in the mean, cutting 3 bonds or fewer would part the two films. The other 83 have a mean shift of −0.36 ± 0.10 V."}, "run_times": ["melt and quench of 2 cells with the learned potential PET-MAD, 64 runs (192 atoms): 2,823 to 6,207 s each on 4 vCPUs (AMD EPYC, Intel Xeon).", "r²SCAN relaxation, 128 runs (192 atoms): 179 to 1,510 s each on 16 vCPUs (AMD EPYC, Intel Xeon).", "HSE06 single point, 4 runs (192 atoms): 663 to 1,367 s each on 16 vCPUs (AMD EPYC, Intel Xeon)."]}